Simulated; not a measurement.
{"series": "Core levels of compounds of Bi, as free molecules", "what_changes": "the ligands", "about": "These values are gathered from the members' own records, and the series may have further members that aren't given here. A pair of members is compared in the methods that have both. The methods disagree on it if two put it in opposite orders, each by more than any stated margin, and it's otherwise too close to tell if one is within that margin. Signs are counted likewise. A percentage is null where the mean size is within the margin. Agreement between methods doesn't show that they're right.", "quantities": [{"quantity": "Bi 4f7/2 binding energy from the vacuum level, in eV", "methods_and_checks": ["Plane-wave PAW DFT in VASP 6.6.1, as the difference of total energies with and without a core hole, corrected on a surface for the hole's periodic images. Each functional takes the same structure, which r²SCAN+rVV10 in our DFT code relaxed, mostly from a learned potential's proposal. Each element's binding energies are tied to one measured line, so the functionals' agreement on their size shows little, and it's their changes between members that test them. The runs have a frozen core, and on our test molecules r²SCAN's 2p shifts of Al, Si, P and S were on average 6 to 7% larger than all-electron PySCF's, by up to 0.6 eV, and some metals' were off by as large a share or more. A small shift whose initial- and final-state parts nearly cancel can be off by a larger one. A member with unlike atoms of an element gives the sort that its note names. Unless the quantity names an element, that atom can be of another element from one member to the next, as the one that binds comes first. Outside metals each face has its own zero, its vacuum level, so a change of binding energy between faces includes that of their potentials, and spectra wouldn't show it as it stands. Members can differ in their site and coverage, and their own records have the known errors."], "members": [{"member": "BiCl3", "note": "4f7/2 of Bi bonded to 3 Cl; its sort is unchecked against measurements", "r²SCAN": 166.71, "HSE06": 166.8, "RPBE": 166.5, "PBEsol": 166.58}, {"member": "BiMe3", "note": "4f7/2 of Bi bonded to 3 C; its sort is unchecked against measurements", "r²SCAN": 163.4, "HSE06": 163.4, "RPBE": 163.35, "PBEsol": 163.43}, {"member": "Bi(NMe2)3", "note": "4f7/2 of Bi bonded to 3 N; its sort is unchecked against measurements", "r²SCAN": 163.76, "HSE06": 163.87, "RPBE": 163.67, "PBEsol": 163.71}, {"member": "BiPh3", "note": "4f7/2 of Bi bonded to 3 C; its sort is unchecked against measurements", "r²SCAN": 163.16, "HSE06": 163.21, "RPBE": 163.06, "PBEsol": 163.15}, {"member": "Bi(OtBu)3", "note": "4f7/2 of Bi bonded to 3 O; its sort is unchecked against measurements", "r²SCAN": 164.57, "HSE06": 164.72, "RPBE": 164.4, "PBEsol": 164.48}], "agreement": {"margin": 0.1, "all methods": {"on_each_member's_sign": {"agree": 5, "disagree": 0}, "on_each_pair's_order": {"agree": 10, "disagree": 0}}, "HSE06 against r²SCAN": {"on_each_member's_sign": {"agree": 5, "disagree": 0}, "on_each_pair's_order": {"agree": 10, "disagree": 0}, "mean_difference": 0.08, "mean_absolute_difference_as_percent_of_the_mean_size": 0.0, "mean_absolute_difference_in_changes_between_members_as_percent_of_their_mean_size": 4.4}, "RPBE against r²SCAN": {"on_each_member's_sign": {"agree": 5, "disagree": 0}, "on_each_pair's_order": {"agree": 10, "disagree": 0}, "mean_difference": -0.124, "mean_absolute_difference_as_percent_of_the_mean_size": 0.1, "mean_absolute_difference_in_changes_between_members_as_percent_of_their_mean_size": 4.8}, "PBEsol against r²SCAN": {"on_each_member's_sign": {"agree": 5, "disagree": 0}, "on_each_pair's_order": {"agree": 10, "disagree": 0}, "mean_difference": -0.05, "mean_absolute_difference_as_percent_of_the_mean_size": 0.0, "mean_absolute_difference_in_changes_between_members_as_percent_of_their_mean_size": 4.8}}}, {"quantity": "C 1s binding energy from the vacuum level, in eV", "methods_and_checks": ["Plane-wave PAW DFT in VASP 6.6.1, as the difference of total energies with and without a core hole, corrected on a surface for the hole's periodic images. Each functional takes the same structure, which r²SCAN+rVV10 in our DFT code relaxed, mostly from a learned potential's proposal. Each element's binding energies are tied to one measured line, so the functionals' agreement on their size shows little, and it's their changes between members that test them. The runs have a frozen core, and on our test molecules r²SCAN's 2p shifts of Al, Si, P and S were on average 6 to 7% larger than all-electron PySCF's, by up to 0.6 eV, and some metals' were off by as large a share or more. A small shift whose initial- and final-state parts nearly cancel can be off by a larger one. A member with unlike atoms of an element gives the sort that its note names. Unless the quantity names an element, that atom can be of another element from one member to the next, as the one that binds comes first. Outside metals each face has its own zero, its vacuum level, so a change of binding energy between faces includes that of their potentials, and spectra wouldn't show it as it stands. Members can differ in their site and coverage, and their own records have the known errors."], "members": [{"member": "BiMe3", "note": "1s of C bonded to 3 H and Bi; its sort is unchecked against measurements", "r²SCAN": 289.49, "HSE06": 289.51, "RPBE": 289.45, "PBEsol": 289.6}, {"member": "Bi(NMe2)3", "note": "1s of C bonded to 3 H and N; its sort is unchecked against measurements", "r²SCAN": 290.77, "HSE06": 290.78, "RPBE": 290.69, "PBEsol": 290.77}, {"member": "BiPh3", "note": "1s of C bonded to H and 2 C; only 6 of the 15 such atoms; its sort is unchecked against measurements", "r²SCAN": 289.7, "HSE06": 289.74, "RPBE": 289.59, "PBEsol": 289.8}, {"member": "Bi(OtBu)3", "note": "1s of C bonded to 3 H and C; its sort is unchecked against measurements", "r²SCAN": 290.0, "HSE06": 290.01, "RPBE": 289.96, "PBEsol": 290.04}], "agreement": {"margin": 0.1, "all methods": {"on_each_member's_sign": {"agree": 4, "disagree": 0}, "on_each_pair's_order": {"agree": 6, "disagree": 0}}, "HSE06 against r²SCAN": {"on_each_member's_sign": {"agree": 4, "disagree": 0}, "on_each_pair's_order": {"agree": 6, "disagree": 0}, "mean_difference": 0.02, "mean_absolute_difference_as_percent_of_the_mean_size": 0.0, "mean_absolute_difference_in_changes_between_members_as_percent_of_their_mean_size": 2.4}, "RPBE against r²SCAN": {"on_each_member's_sign": {"agree": 4, "disagree": 0}, "on_each_pair's_order": {"agree": 6, "disagree": 0}, "mean_difference": -0.0675, "mean_absolute_difference_as_percent_of_the_mean_size": 0.0, "mean_absolute_difference_in_changes_between_members_as_percent_of_their_mean_size": 6.0}, "PBEsol against r²SCAN": {"on_each_member's_sign": {"agree": 4, "disagree": 0}, "on_each_pair's_order": {"agree": 6, "disagree": 0}, "mean_difference": 0.0625, "mean_absolute_difference_as_percent_of_the_mean_size": 0.0, "mean_absolute_difference_in_changes_between_members_as_percent_of_their_mean_size": 9.4}}}]}